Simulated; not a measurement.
{"formula": "TiRhPdGa", "space_group": "I-4m2", "property": "plasma frequency and Fermi velocity", "method": {"name": "r²SCAN", "program": "The DFT code and BoltzTraP2 26.3.1", "known_error": "In our tests on 28 metals, its plasma frequencies missed the measured ones by 13% in the median and were mostly too high, most of all in the magnets Fe and FeSn, at 1.7 and 2.6 times the measured."}, "notes": ["BoltzTraP2 interpolated the bands from 851 irreducible k-points. The sums over the Fermi surface are at 300 K, without spin–orbit coupling. The plasma frequency is Drude's, unscreened. All electrons are taken to have one mean free path λ, which isn't calculated. Correlations that make electrons heavier are left out."], "values": {"plasma_frequency_eV": 2.03, "rms_fermi_velocity_1e5_m_per_s": 3.39, "resistivity_times_mean_free_path_1e-16_ohm_m2": 43.3, "lowest_plasma_frequency_eV": 1.62, "highest_plasma_frequency_eV": 2.67, "resistivity_times_mean_free_path_along_best_axis_1e-16_ohm_m2": 26.7, "resistivity_times_mean_free_path_along_worst_axis_1e-16_ohm_m2": 62.8}, "structure": {"cell": {"a": 3.984, "c": 7.246}, "sites": [["Ti", "2a", 0, 0, 0], ["Rh", "2c", 0, 0.5, 0.25], ["Pd", "2d", 0, 0.5, 0.75], ["Ga", "2b", 0, 0, 0.5]], "relaxed_in": "r²SCAN", "starting_structure": "a calculated one from the Alexandria database"}, "ground_state": {"method": "r²SCAN", "program": "dft", "energy_above_hull_meV_per_atom": 6, "magnetic_order": "none"}, "notes_on_the_results": {"notes": ["The plasma frequency is 1.62 eV in the ab plane and 2.67 along c, with a root mean square of 2.03. On their own k-mesh, these sums have 0.20 states per eV and atom at the Fermi level.", "The resistivity times λ is 62.8 × 10⁻¹⁶ Ω m² in the ab plane and 26.7 along c, with a harmonic mean of 43.3."]}, "run_times": {"this_property": ["r²SCAN single point with band energies, 5 runs (4 atoms, 800 k-points): from 11 s (bands at 163 k-points) to 30 s (bands at 851 k-points) on 4 vCPUs (AMD EPYC), summing to 90 s.", "BoltzTraP2, band interpolation and Boltzmann transport, 3 runs (4 atoms, 5 bands): from 4 s (163 irreducible k-points) to 9 s (851 irreducible k-points) on 4 vCPUs (AMD EPYC), summing to 20 s.", "Together these used 7.3 vCPU-minutes."]}}